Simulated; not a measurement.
{"formula": "AgCuIn2Sn2S8", "space_group": "Imm2", "property": "dielectric response", "method": {"name": "r²SCAN perturbation theory, at 0 K", "program": "dft", "known_error": "In our tests against measurements, in r²SCAN, electronic permittivities over 5, in transition metals' compounds, were typically 16% too high (12 crystals), and static ones under 20 in those compounds were 13% off (10, mostly measured at room temperature)."}, "notes": ["In our tests on crystals that have gaps under 1.5 eV and no Pb or Bi, the electronic permittivity was up to 40% off.", "Our six compounds of Cu had electronic permittivities 15 to 38% too high.", "The indices and the reflectance, at normal incidence, hold well below the gap and above the vibrations, and the polarisability is by Clausius and Mossotti's relation. A single permittivity is a mean over directions, and the single index and the reflectance follow from the mean electronic permittivity. The principal indices are listed lowest first, and the birefringence is their spread.", "Tensors have x along a and y in the plane of a and b, and a Born tensor is that of the atom at its site's listed position, with a row for each direction of the field. An element's sites are numbered in the structure's order.", "The listed frequencies are harmonic, at Γ and transverse, with each degenerate set given once. Stability away from Γ wasn't calculated.", "The static permittivity is for a cell that keeps its shape, so it leaves out any part from a piezoelectric strain.", "The values leave out spin–orbit coupling.", "The remaining notes are on the crystal's structure and ground state.", "r²SCAN puts Cu's and Ag's filled d levels too high, so such a compound's gap is typically 0.6 to 1.1 eV too narrow, and can close."], "caution": "Some of these results are doubtful; see the notes after them.", "structure": {"cell": {"a": 7.56, "b": 7.547, "c": 10.67}, "sites": [["Ag", "2a", 0, 0, 0], ["Cu", "2b", 0, 0.5, 0.2332], ["In", "4d", 0, 0.2488, 0.6172], ["Sn", "4c", 0.25, 0, 0.3679], ["S", "4c", 0.2437, 0, 0.6101], ["S", "4c", 0.267, 0, 0.1305], ["S", "4d", 0, 0.2427, 0.3669], ["S", "4d", 0, 0.2672, 0.8636]], "relaxed_in": "r²SCAN", "starting_structure": "a calculated one from the Materials Project"}, "values": {"static_permittivity": 13.7, "electronic_permittivity": 8.22, "ionic_permittivity": 5.43, "refractive_index": 2.87, "principal_refractive_indices": [2.852, 2.871, 2.878], "birefringence": 0.026, "reflectance_below_the_gap": 0.233, "electronic_polarisability_Å3_per_formula_unit": 51.3, "static_permittivity_tensor": [[14.8, 0, 0], [0, 12.9, 0], [0, 0, 13.3]], "electronic_permittivity_tensor": [[8.13, 0, 0], [0, 8.24, 0], [0, 0, 8.28]], "born_charges_e": [{"site": "Ag", "mean": 0.8, "tensor": [[0.75, 0, 0], [0, 0.86, 0], [0, 0, 0.8]]}, {"site": "Cu", "mean": 0.78, "tensor": [[0.71, 0, 0], [0, 0.87, 0], [0, 0, 0.75]]}, {"site": "In", "mean": 3.36, "tensor": [[2.97, 0, 0], [0, 3.72, 0.93], [0, 1.08, 3.39]]}, {"site": "Sn", "mean": 3.97, "tensor": [[4.96, 0, -0.75], [0, 3.13, 0], [-0.61, 0, 3.81]]}, {"site": "S1", "mean": -1.97, "tensor": [[-1.93, 0, 0.01], [0, -1.87, 0], [0.2, 0, -2.09]]}, {"site": "S2", "mean": -1.96, "tensor": [[-1.86, 0, 0.16], [0, -1.92, 0], [0.27, 0, -2.09]]}, {"site": "S3", "mean": -2.13, "tensor": [[-2.43, 0, 0], [0, -2.05, -0.18], [0, -0.01, -1.92]]}, {"site": "S4", "mean": -2.06, "tensor": [[-2.43, 0, 0], [0, -1.88, -0.25], [0, -0.14, -1.87]]}], "infrared_active_frequencies_cm-1": [54, 61, 64, 71, 72, 78, 86, 91, 99, 144, 154, 164, 184, 189, 198, 204, 215, 227, 228, 234, 241, 244, 249, 254, 287, 289, 291, 292, 322, 325, 330, 334, 372], "permittivity_that_each_adds": [0.0, 0.0, 0.02, 0.02, 0.02, 0.12, 0.0, 0.03, 0.08, 0.4, 0.29, 0.13, 0.0, 0.02, 0.1, 0.0, 1.72, 1.05, 0.53, 0.42, 0.01, 0.04, 0.0, 0.02, 0.11, 0.11, 0.03, 0.05, 0.05, 0.01, 0.02, 0.02, 0.0], "other_optical_frequencies_cm-1": [58, 92, 187, 204, 232, 287], "highest_polar_longitudinal_frequency_cm-1": 372}, "ground_state": {"method": "r²SCAN", "program": "dft", "energy_above_hull_meV_per_atom": 9, "magnetic_order": "none"}, "notes_on_the_results": {"notes": ["The k-mesh may be coarse for the vibrations. It wasn't refined further, since a small error in their forces would change the static permittivity by under 4%.", "The least direct gap is only 0.86 eV in r²SCAN, whose gaps are usually too narrow, so the electronic permittivity and the figures that grow with it may be too large. In our tests r²SCAN's ε∞ was 7% above measurement in GaAs, but 29% in Cu₂O, whose band edge has d states.", "Of the 5.43 that the ions add to the mean permittivity, 1.72 comes from the vibration at 215 cm⁻¹ (kinetic energy 73% S and 17% Sn), 1.05 from that at 227 cm⁻¹ (68% S and 26% Sn) and 0.53 from that at 228 cm⁻¹ (79% S and 16% Sn). The lowest vibration that adds 0.1 or more is at 78 cm⁻¹ (60% Ag and 29% Sn), and adds 0.12. The polar vibrations' mean frequency, weighted by what each adds and taken over inverse squares, is 187 cm⁻¹. That leaves out those under 78 cm⁻¹, which together add only 0.07.", "The lowest optical vibration's kinetic energy is 67% In, 19% Sn and 13% S, and the highest one's 98% S."]}, "run_times": {"this_property": ["r²SCAN DFPT Γ-point phonons, permittivity and Born charges with their ground state (14 atoms, 72 k-points, 6×6×6 k-mesh for the density and further k-points of its own for the field's response): 4.6 min on 16 vCPUs (Intel Xeon)."]}}